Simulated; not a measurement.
{"formula": "Ru2Ge3", "space_group": "P-4c2", "property": "the gap and the moments in a hybrid functional", "method": {"name": "a hybrid functional, starting from the crystal as relaxed in r²SCAN", "program": "dft", "settings": {"hybrid": "PBE0"}, "run_in": "PBE0", "as_run": ["The DFT code calculated the crystal as relaxed in r²SCAN, with no atom moved, in PBE0, which has 25% exact exchange at every range, with the rest of exchange and correlation from PBE."], "in_general": "Bands and any moments are made self-consistent in the hybrid from the ground state's magnetic order, with atoms held and without spin–orbit coupling. The less a crystal screens, the more exact exchange it needs. In our tests against 125 nonmagnetic solids' measured gaps, HSE06 was mostly nearer where PBE0 gave under 5 eV, which averaged 0.5 too wide. PBE0 was nearer above. Beyond 6.5 eV both fell short. The DFT code gives the levels and the moments, and our own scripts find the band edges among them."}, "notes": ["The DFT code calculated the crystal as relaxed in r²SCAN, with no atom moved, in PBE0, which has 25% exact exchange at every range, with the rest of exchange and correlation from PBE."], "values": {"band_gap_by_PBE0_in_eV": 1.41}, "structure": {"cell": {"a": 5.736, "c": 9.278}, "sites": [["Ru", "2a", 0, 0, 0.25], ["Ru", "2d", 0.5, 0.5, 0], ["Ru", "4i", 0, 0.5, 0.1233], ["Ge", "4e", 0.3265, 0.3265, 0.25], ["Ge", "8j", 0.1517, 0.2823, 0.9143]], "relaxed_in": "r²SCAN", "starting_structure": "a calculated one from the Materials Project"}, "notes_on_the_results": {"notes": ["Band gap (PBE0): 1.41 eV, direct, at Γ. r²SCAN's own gap is 0.46 eV, and direct."]}, "run_times": {"this_calculation": ["PBE0 single point (20 atoms, 75 k-points): 82 s on 16 vCPUs (Intel Xeon).", "PBE0 single point with band energies (20 atoms, 75 k-points, bands at 4 k-points): 2.1 min on 16 vCPUs (Intel Xeon).", "Together these used 56 vCPU-minutes."]}}